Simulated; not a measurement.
{"formula": "LaAsP", "space_group": "P2_1/c", "property": "effective masses", "method": {"name": "r²SCAN without spin–orbit coupling or phonons, as the bare bands' conductivity masses, averaged over each edge's carriers at 300 K", "program": "The DFT code and BoltzTraP2 26.3.1", "known_error": "In our tests against HSE06 with spin–orbit coupling, r²SCAN's mean masses were 8% off for the electrons of 12 semiconductors and 13% off for the holes of nine, which were mostly too light."}, "notes": ["A carrier's mass is the harmonic mean over directions.", "The distance to the next band is the least at one k-point, among the states within 0.1 eV of the edge.", "Coordinates of k are in the reciprocal axes of the conventional cell."], "caution": "The crystal's structure or ground state is in some doubt; see the notes after the results.", "structure": {"cell": {"a": 4.172, "b": 6.858, "c": 10.583, "beta": 106.2}, "sites": [["La", "4e", 0.0884, 0.1782, 0.3582], ["As", "4e", 0.2857, 0.627, 0.4496], ["P", "4e", 0.4701, 0.1575, 0.668]], "relaxed_in": "r²SCAN", "starting_structure": "a calculated one, made by putting other elements into a structure from the Materials Project or the Crystallography Open Database and relaxing it with the learned potential PET-OMat"}, "values": {"electron_mass_mₑ": 0.44, "electron_masses_by_direction_mₑ": {"at 18° from the normal to the bc plane": 0.26, "along b": 0.49, "at 18° from c": 0.96}, "electron_density_of_states_mass_mₑ": 0.83, "effective_density_of_conduction_states_at_300_K_per_cm3": 1.9e+19, "conduction_bottom_at": "zone-boundary point k = (0, 0.5, 0.5)", "distance_to_the_next_conduction_band_eV": 0.0, "hole_mass_mₑ": 0.58, "hole_masses_by_direction_mₑ": {"at 23° from [101]": 0.39, "along b": 0.42, "at 25° from [10−1]": 4.9}, "hole_density_of_states_mass_mₑ": 0.9, "effective_density_of_valence_states_at_300_K_per_cm3": 2.1e+19, "valence_top_at": "zone-boundary point k = (0.5, 0, 0)", "distance_to_the_next_valence_band_eV": 0.54}, "ground_state": {"method": "r²SCAN", "program": "dft", "energy_above_hull_meV_per_atom": 29, "magnetic_order": "none"}, "notes_on_the_results": {"notes": ["Two bands meet at the conduction bottom, to within 5 meV.", "The remaining notes are on the crystal's structure and ground state.", "In r²SCAN, a gap as narrow as this crystal's is often half the real one, or less."]}, "run_times": {"this_property": ["r²SCAN single point with band energies, 6 runs (12 atoms, 72 k-points): from 10 s (bands at 63 k-points) to 24 s (bands at 320 k-points) on 16 vCPUs (AMD EPYC), summing to 1.8 min.", "BoltzTraP2, band interpolation and Boltzmann transport (12 atoms, 4 bands, 706 irreducible k-points): 30 s on 4 vCPUs (AMD EPYC).", "Together these used 31 vCPU-minutes."]}}